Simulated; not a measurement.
{"formula": "NbMnCoAl", "space_group": "F-43m", "property": "band gap under pressure", "method": {"name": "r²SCAN, from cells of slightly less and more volume with the shape and atoms relaxed, at 0 K", "program": "dft", "known_error": "In our tests of r²SCAN on nine mostly stiff crystals without moments, the gap's dE/d ln V was on average 1.0 eV from the measured one and its dE/dP 7 meV per GPa, though a soft crystal's error per GPa can be many times that."}, "notes": ["The remaining notes are on the crystal's structure and ground state.", "r²SCAN puts the magnetic metals Cr, Fe and Co too low in energy beside many of their compounds, so one that has been made can seem unstable, most of all where that element is among its competing phases.", "In an intermetallic compound, boride, carbide or silicide of a transition metal, the gap in r²SCAN can be too wide as well as too narrow."], "caution": "Some of these results are doubtful; see the notes after them.", "values": {"gap_slope_with_pressure_meV_per_GPa": null, "gap_slope_with_log_volume_eV": null, "least_direct_gap_slope_with_log_volume_eV": 0.64, "hydrostatic_bulk_modulus_GPa": 217}, "structure": {"cell": {"a": 5.909}, "sites": [["Nb", "4a", 0, 0, 0], ["Mn", "4c", 0.25, 0.25, 0.25], ["Co", "4d", 0.75, 0.75, 0.75], ["Al", "4b", 0.5, 0.5, 0.5]], "relaxed_in": "r²SCAN", "starting_structure": "a calculated one from the Open Quantum Materials Database"}, "ground_state": {"method": "r²SCAN", "program": "dft", "energy_above_hull_meV_per_atom": 108, "band_gap_eV": 0.43, "magnetic_order": "none"}, "notes_on_the_results": {"notes": ["With 2% less and more volume (steps of 0.02 in ln V), and the shape and atoms relaxed, the pressure changes by +4.52 and −4.16 GPa, which is a bulk modulus of 217 GPa.", "The r²SCAN gap changes by +1 meV when squeezed and by −22 meV when stretched. Those make no single slope, as the top of the valence bands moves to another k-point when squeezed. The squeezed side alone gives a dE/d ln V of −0.07 eV and the stretched side −1.10, and neither counts as a result.", "The least direct gap changes by −13 meV when squeezed and by +12 meV when stretched, so its dE/d ln V is 0.64 eV and its dE/dP is −2.9 meV per GPa.", "A slope of under 1 eV in the volume is within the method's error, so even its sign is unsure."]}, "run_times": {"this_property": ["r²SCAN relaxation in a fixed cell, 3 runs (4 atoms, 9×9×9 k-mesh, 1 step): 5 to 7 s each on 4 vCPUs, summing to 17 s.", "r²SCAN single point with band energies, 3 runs (4 atoms, 432 k-points, bands at 33 k-points): 4 to 6 s each on 4 vCPUs, summing to 15 s.", "Together these used 2.1 vCPU-minutes."]}}